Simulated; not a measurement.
{"formula": "Hf2FeCoPt2Al2", "space_group": "P-4m2", "property": "magnetic ground state among collinear orders", "method": {"name": "r²SCAN", "program": "dft", "known_error": "On metals of V to Ni other than oxides and halides in our tests, it told rightly whether a magnet has a net moment or is an antiferromagnet in 82 of 96, made strong magnets' net moments 14% too large on average, and gave moments to 13 of 22 that have no magnetic order. Its competing phases and elements may have used any of our builds. Put on one zero, their energies agreed within 0.13 meV per atom in nine of ten, but about one magnetic run in fifty ended in another state."}, "notes": ["The moments are spins alone, and a site's is that within a sphere whose radius is about 0.4 of its atom's shortest bond.", "A label such as Pt1 counts that element's sites, in the structure's order.", "The values with spin–orbit coupling rest on a further run, with no atom moved and the spins started along c. All the others leave it out.", "The polarisation is averaged over about 0.1 eV.", "Moments that are too large can reverse the polarisation's sign, as they do in iron.", "r²SCAN puts the magnetic metals Cr, Fe and Co too low in energy beside many of their compounds, so one that has been made can seem unstable, most of all where that element is among its competing phases.", "In our tests r²SCAN made most magnetic metals' net moments too large, a few by over half. A weak moment can be several times too large, and even a large one may not be real."], "caution": "Some of these results are doubtful; see the notes after them.", "values": {"magnetic_order": "ferrimagnetic", "kind_of_order_is_decided_in_this_method": false, "net_moment_μB_per_formula_unit": 1.63, "magnetisation_T": 0.16, "site_moments_μB": {"Fe": [1.84, -2.1], "Co": 1.65, "Pt1": 0.07, "Pt2": [0.18, 0.06]}, "spin_polarisation_at_fermi_level_percent": 36, "with_spin_orbit": {"sizes_of_spin_moments_μB": {"Fe": {"from": 1.84, "to": 2.13}, "Co": 1.65, "Pt": {"from": 0.06, "to": 0.18}}, "net_spin_moment_μB_per_formula_unit": 1.6}, "without_it_on_the_same_k_points": {"sizes_of_spin_moments_μB": {"Fe": {"from": 1.84, "to": 2.12}, "Co": 1.65, "Pt": {"from": 0.06, "to": 0.18}}, "net_spin_moment_μB_per_formula_unit": 1.59}, "list_of_orders": [{"order": "the ground state's order (spins opposed in half of the Co–Fe pairs at 4.42 Å, all of the Fe–Fe pairs at 4.42 Å, none of the Co–Co pairs at 4.42 Å and none at 6.25 Å)", "energy_meV_per_magnetic_atom": -50}, {"order": "spins opposed in half of the Co–Fe pairs at 4.42 Å, all of the Fe–Fe pairs at 4.42 Å, all of the Co–Co pairs at 4.42 Å and none at 6.25 Å", "energy_meV_per_magnetic_atom": -48}, {"order": "Co opposed to Fe (spins opposed in all of the Co–Fe pairs at 4.42 Å, none of the Fe–Fe pairs at 4.42 Å, none of the Co–Co pairs at 4.42 Å and none at 6.25 Å)", "energy_meV_per_magnetic_atom": -44}, {"order": "parallel spins (1.6 μB on Fe)", "energy_meV_per_magnetic_atom": 0}]}, "structure": {"cell": {"a": 4.425, "c": 6.257}, "sites": [["Hf", "2g", 0, 0.5, 0.2489], ["Fe", "1a", 0, 0, 0], ["Co", "1c", 0.5, 0.5, 0.5], ["Pt", "1b", 0.5, 0.5, 0], ["Pt", "1d", 0, 0, 0.5], ["Al", "2g", 0, 0.5, 0.7529]], "relaxed_in": "r²SCAN", "starting_structure": "a calculated one from the Open Quantum Materials Database"}, "ground_state": {"method": "r²SCAN", "program": "dft", "energy_above_hull_meV_per_atom": 95}, "notes_on_the_results": {"notes": ["By their coarse meshes of k-points, the list's energies can be several meV off.", "The magnetic order is undecided, since the lowest states are too close to rank with confidence. One of them has opposed spins and no net moment, and the values are for another. Spins are opposed in half of the Co–Fe pairs at 4.42 Å and in all of the Fe–Fe pairs at 4.43 Å.", "This is the lowest state found from 17 collinear starts. The list's distances and energies, per Fe or Co atom, are from rougher runs with fewer k-points, on the structure relaxed from parallel spins. With the two compared states relaxed and with the full k-points, this state lies 51 meV per Fe or Co atom below parallel spins. The list leaves out further states, from −39 up."]}}